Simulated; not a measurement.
{"formula": "ZrPd9Sn2", "space_group": "P4/mmm", "property": "Mössbauer parameters", "of": {"nucleus": "119Sn"}, "method": {"name": "r²SCAN", "program": "dft", "known_error": "In our tests its isomer shifts missed 27 measured ones by 0.12 mm/s on average, and its splittings were typically a quarter off, and too large for tin(II)."}, "notes": ["The parameters are for atoms at rest. Velocities are for the γ ray of 23.87 keV. The splitting has the sign of eQVzz, for the excited level's tabulated quadrupole moment Q of −132 mb (Stone, IAEA, INDC(NDS)-0833, 2021).", "The isomer shift is against CaSnO₃ or SnO₂, from the density at the nucleus by a straight line that is fitted to the measured shifts of 27 sites. How well it ranks similar crystals hasn't been tested.", "Spin–orbit coupling is left out, which can move the gradients at and beside Sn. In our tests it moved some heavy elements' by next to nothing, and Bi's in Bi₂Se₃ by over half."], "caution": "Some of these results are doubtful; see the notes after them.", "values": {"sites": {"Sn": {"isomer_shift_mm_per_s": 1.71, "quadrupole_splitting_mm_per_s": -0.02}}}, "structure": {"cell": {"a": 4.004, "c": 11.986}, "sites": [["Zr", "1a", 0, 0, 0], ["Pd", "1c", 0.5, 0.5, 0], ["Pd", "2e", 0, 0.5, 0.5], ["Pd", "2h", 0.5, 0.5, 0.3333], ["Pd", "4i", 0, 0.5, 0.1646], ["Sn", "2g", 0, 0, 0.3339]], "relaxed_in": "r²SCAN", "starting_structure": "a calculated one from the Alexandria database"}, "ground_state": {"method": "r²SCAN", "program": "dft", "energy_above_hull_meV_per_atom": 0, "magnetic_order": "none"}, "notes_on_the_results": {"notes": ["At Sn, a coarser mesh of k-points changes the quadrupole splitting by 0.01 mm/s.", "So its gradient, in 10²¹ V/m², isn't given as a value: Vzz = +0.25 along c and η = 0.", "By Löwdin's projections, Sn's valence shell holds 1.43 s and 2.51 p electrons, of which the p orbital along the axis of Vzz holds 0.85 electrons, and the two across it 0.83 each on average. These counts move charge from anions to cations, so they compare only between sites with like neighbours, and to about 0.03 electron. In our tests an imbalance of under 0.2 electron followed the gradient poorly. In a few test crystals an s electron was worth about +3.6 mm/s of shift, and a p electron −0.4."]}, "run_times": {"this_property": ["r²SCAN single point with electric field gradients (12 atoms, 968 k-points): 13 s on 16 vCPUs (AMD EPYC).", "r²SCAN single point with electric field gradients (12 atoms, 432 k-points): 28 s on 4 vCPUs (AMD EPYC).", "r²SCAN single point (12 atoms, 432 k-points): 36 s on 4 vCPUs (AMD EPYC).", "Together these used 7.7 vCPU-minutes."]}}